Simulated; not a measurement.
{"material": "amorphous As₃₀Ga₅Te₆₅", "family": "selector and phase-change alloys", "design": {"base": "Te", "second": "As", "second_percent": 30, "third": "Ga", "third_percent": 5, "fourth": null, "fourth_percent": 0}, "nominal_atomic_percent": {"As": 30.0, "Ga": 5.0, "Te": 65.0}, "method": "One cell of this glass, which learned potentials quenched from the melt and DFT then relaxed. One cell's values scatter about the glass's. The melts were cooled under a load, which was chosen to bring six trial glasses near their measured densities. So fast a quench leaves more disorder than a real glass has, and the composition may really crystallise or unmix. VASP then calculated the cells in r²SCAN+rVV10 at one k-point, without spin. A cell counts as relaxed if no force is over 0.15 eV/Å. A learned potential proposes how the ions follow a strain or a field, and directions in which it slides are pinned. That can leave one cell's modulus a fifth too high. The moduli are Voigt's averages, an upper bound. Neighbours are counted within 0.4 Å of the sum of their covalent radii but not across four-membered rings, and their means are over the atoms. The mean bond length averages each kind of bond's median. The formation energy is from the elements' crystals and molecules, whose runs had their own cutoff and k-meshes, with no correction. The electrons' responses are plain r²SCAN's. The spectrum is of independent electrons on a finer mesh, with the empty bands raised by HSE06's shift. Tauc's line is fitted where α is 100,000 to 400,000 per cm. The index is at 1550 nm, from that spectrum alone. The index leaves out the defects' absorption, below the Tauc gap or under 0.25 eV in r²SCAN. A nearly gapless cell's index can be a fifth from the others'.", "check_against_measurements": {"summary": "Against measurements on chalcogenide films and glasses, this method's mean error, and its root-mean-square error in a change, were: density 3% low and 4% (32 cases, and 1 with no value); Young's modulus 14% low and 20% (32 cases); index 7% high and 11% (18 cases); dielectric constant κ 4% high and 24% (8 cases, and 2 with no value); Tauc gap 22% low and 29% (27 cases). Over amorphous materials of all sorts, they were 1% high and 2% for 50 bond lengths, and 1% high and 13% for 53 coordination numbers. Between like materials the Tauc gap did no better than predicting no change. There were too few cases to judge dielectric constant κ. No formation energy or thermal conductivity was compared.", "properties": {"density": {"bar": "met", "least_change_taken_as_resolved": "10%"}, "Young's modulus": {"bar": "missed, with an error in a change of 20%, against a bar of 13% and 44% for predicting no change", "least_change_taken_as_resolved": "22%"}, "refractive index": {"bar": "missed, with an error in a change of 11%, against a bar of 3.5% and 22% for predicting no change", "least_change_taken_as_resolved": "13%"}, "mean bond length": {"bar": "missed, with an error in a change of 2.7% among films, against a bar of 2% and 22% for predicting no change", "least_change_taken_as_resolved": "4%"}, "mean coordination number": {"bar": "missed, with an error in a change of 13% (15% among films), against a bar of 10% and 69% for predicting no change", "least_change_taken_as_resolved": "17%"}}, "failed": {"Tauc gap, between like materials": "an error in a change of 29%, against a bar of 9% and 24% for predicting no change"}}, "atoms_in_the_cell": {"As": 29, "Ga": 5, "Te": 63}, "density_g_per_cm3": 5.443, "youngs_modulus_gpa": 18.696, "mean_coordination": 2.495, "mean_bond_length_angstrom": 2.678, "formation_energy_ev_per_atom": 0.066, "refractive_index": 4.445, "tauc_gap_ev": 0.691, "bulk_modulus_gpa": 14.372, "shear_modulus_gpa": 7.285, "hse06_gap_between_levels_at_gamma_ev": 0.358, "failures": ["It gave no response to a field. Its gap in r²SCAN is under 0.25 eV, which is too narrow for a finite field."], "structure_from_the_learned_potential": {"cubic_cell_side_angstrom": 14.609, "positions_angstrom": {"As": [[3.21, 12.774, 9.965], [5.638, 13.514, 4.068], [3.551, 1.586, 5.199], [4.014, 9.431, 4.85], [9.087, 4.799, 10.18], [11.435, 5.31, 7.421], [13.708, 0.918, 5.985], [3.078, 11.06, 8.154], [14.24, 10.47, 8.466], [1.711, 9.576, 9.559], [11.322, 3.93, 9.427], [6.049, 2.652, 11.138], [1.014, 13.214, 3.608], [11.105, 11.81, 7.26], [0.136, 6.349, 8.944], [10.758, 14.34, 4.372], [5.247, 5.115, 14.034], [11.219, 10.404, 5.255], [5.996, 1.196, 5.03], [14.093, 13.041, 5.621], [4.091, 6.576, 8.854], [3.001, 1.944, 2.78], [9.394, 11.164, 10.665], [10.714, 8.328, 0.827], [9.253, 6.715, 14.165], [10.11, 3.462, 6.341], [6.499, 14.073, 10.394], [5.392, 10.153, 8.545], [9.867, 13.851, 6.569]], "Ga": [[6.547, 8.307, 1.907], [12.129, 10.853, 13.352], [9.501, 0.806, 14.297], [13.2, 1.493, 13.998], [11.887, 7.585, 11.079]], "Te": [[3.541, 3.102, 14.018], [13.838, 8.687, 2.438], [9.052, 13.707, 9.893], [8.666, 13.512, 2.896], [3.162, 7.22, 3.696], [11.816, 1.234, 11.746], [5.141, 0.627, 14.182], [8.146, 5.144, 5.708], [5.285, 10.418, 2.71], [12.77, 3.95, 0.218], [9.934, 10.703, 0.123], [11.705, 14.572, 0.909], [1.566, 2.163, 11.744], [8.295, 13.45, 13.078], [9.96, 2.986, 12.947], [14.598, 9.96, 5.952], [6.562, 12.671, 0.471], [11.698, 0.731, 7.803], [7.02, 8.109, 13.963], [1.669, 10.77, 14.328], [4.769, 8.503, 10.518], [11.93, 11.779, 10.926], [14.102, 6.928, 4.69], [5.333, 14.244, 7.962], [13.889, 12.187, 0.223], [8.909, 8.17, 3.108], [3.644, 7.245, 13.979], [3.702, 14.253, 1.736], [11.673, 3.313, 4.18], [0.62, 4.962, 0.927], [6.229, 5.218, 11.542], [8.759, 1.704, 2.126], [1.599, 10.09, 2.565], [2.564, 5.085, 10.504], [0.644, 4.427, 3.606], [5.557, 6.129, 2.94], [14.205, 1.432, 9.825], [1.219, 11.658, 11.39], [12.733, 8.288, 8.626], [2.109, 7.607, 7.417], [0.838, 0.268, 13.639], [8.726, 10.772, 4.298], [8.035, 2.462, 9.33], [9.261, 10.246, 8.188], [6.609, 12.338, 6.363], [12.88, 5.141, 11.113], [12.916, 8.328, 13.357], [9.326, 7.81, 11.032], [5.863, 3.766, 7.377], [3.638, 4.222, 5.705], [12.28, 12.273, 3.736], [8.632, 6.576, 8.247], [5.756, 8.37, 6.517], [4.106, 2.494, 9.283], [3.139, 13.023, 5.135], [0.48, 1.26, 3.164], [5.301, 11.915, 11.355], [1.382, 6.769, 12.441], [14.027, 4.604, 7.053], [1.14, 0.401, 7.634], [6.242, 2.629, 2.851], [8.894, 5.37, 1.857], [11.504, 5.927, 3.434]]}}, "structure_relaxed_by_dft": {"cubic_cell_side_angstrom": 14.769, "positions_angstrom": {"As": [[3.62, 13.256, 9.661], [5.712, 13.692, 4.308], [3.492, 1.721, 5.131], [4.043, 9.607, 5.031], [9.15, 4.768, 10.179], [11.635, 5.259, 7.562], [13.953, 1.199, 5.909], [3.21, 11.265, 8.165], [14.36, 10.643, 8.671], [1.748, 10.011, 9.777], [11.417, 3.888, 9.559], [5.934, 2.702, 10.86], [1.139, 13.277, 4.009], [11.654, 12.141, 7.502], [0.174, 6.404, 9.086], [10.833, 14.267, 4.229], [5.439, 4.99, 14.122], [12.0, 10.52, 5.634], [5.946, 1.311, 5.216], [14.286, 13.504, 5.941], [4.075, 6.711, 8.99], [3.05, 1.875, 2.694], [9.766, 11.584, 10.934], [10.982, 8.171, 0.307], [9.082, 7.147, 13.687], [10.154, 3.493, 6.481], [6.924, 14.25, 11.542], [5.467, 10.25, 8.693], [10.143, 13.885, 6.577]], "Ga": [[6.944, 8.704, 2.026], [12.561, 11.04, 13.644], [9.311, 0.625, 14.657], [13.09, 1.202, 14.17], [11.987, 7.65, 11.143]], "Te": [[3.456, 3.255, 14.126], [13.99, 8.543, 2.565], [8.933, 13.881, 9.914], [8.631, 13.22, 3.184], [3.254, 7.516, 3.632], [11.666, 0.864, 11.888], [5.02, 0.995, 14.061], [8.266, 5.38, 5.858], [5.438, 10.682, 2.971], [12.526, 3.617, 0.305], [10.53, 10.752, 0.444], [11.579, 14.326, 0.798], [1.102, 2.19, 11.802], [8.23, 13.13, 13.592], [9.667, 2.587, 12.975], [0.032, 10.27, 6.122], [6.02, 12.218, 0.246], [11.771, 0.948, 7.551], [7.224, 8.949, 14.177], [1.832, 10.779, 13.708], [4.797, 8.602, 10.685], [12.35, 12.133, 11.286], [14.187, 6.808, 4.692], [5.48, 14.639, 8.168], [14.564, 11.922, 0.382], [9.282, 8.756, 3.246], [3.929, 7.157, 14.109], [4.153, 14.421, 1.64], [11.49, 3.282, 4.189], [0.23, 4.694, 0.888], [6.16, 5.21, 11.546], [8.724, 1.471, 2.302], [1.842, 9.56, 2.286], [2.589, 5.089, 10.566], [0.6, 4.453, 3.585], [6.174, 6.307, 2.689], [13.985, 1.179, 10.037], [1.311, 12.22, 11.384], [12.957, 8.341, 8.725], [2.05, 7.711, 7.605], [0.776, 0.349, 13.85], [8.931, 10.893, 4.93], [7.949, 2.687, 9.1], [9.879, 10.465, 8.531], [6.644, 12.568, 6.6], [12.844, 5.182, 11.313], [13.121, 8.405, 13.424], [9.452, 8.212, 11.227], [5.756, 4.096, 7.156], [3.59, 4.51, 5.361], [12.538, 12.326, 3.797], [8.641, 6.674, 8.388], [5.758, 8.484, 6.677], [3.963, 2.663, 9.002], [3.266, 13.53, 5.522], [0.607, 0.922, 3.038], [5.255, 12.186, 11.46], [1.578, 6.501, 12.798], [14.224, 4.575, 7.276], [1.022, 0.449, 7.653], [6.352, 2.728, 3.012], [8.666, 5.434, 1.587], [10.932, 5.766, 3.275]]}}, "run_times": ["melt and quench on a learned NEP in LAMMPS, and an anneal on PET-MAD-S 1.6, 6 runs (97 to 103 atoms): 967 to 1,120 s each on 4 vCPUs (AMD EPYC).", "r²SCAN+rVV10 relaxation in VASP, 6 runs (97 to 103 atoms): 697 to 2,685 s each on 16 vCPUs (AMD EPYC).", "a step, with no result, 4 runs: 74 to 183 s each on 16 vCPUs (AMD EPYC, Intel Xeon).", "r²SCAN+rVV10 elastic constants in VASP, 6 runs (97 to 103 atoms): 1,058 to 2,227 s each on 16 vCPUs (AMD EPYC).", "HSE06 levels in VASP, 4 runs (97 to 103 atoms): 197 to 767 s each on 16 vCPUs (AMD EPYC, Intel Xeon).", "r²SCAN optical spectrum in VASP, 4 runs (97 to 103 atoms): 695 to 945 s each on 16 vCPUs (AMD EPYC)."]}